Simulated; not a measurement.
{"formula": "Mg3V2O8", "space_group": "R-3m", "property": "point defect", "of": {"defect": "Cl on O's site", "site": ["O", "18h", 0.154, 0.846, 0.5824]}, "method": {"name": "HSE06 supercell at one k-point, with the atoms held where r²SCAN left them after a search in PBEsol, and corrected for its size", "program": "VASP 6.6.1, with our DFT code for the band gap and the permittivities, and pydefect 0.10.1 for the correction"}, "notes": ["The remaining notes are on the crystal's structure and ground state.", "In our tests on thirteen oxides of pentavalent V, the gap in r²SCAN was from 13% narrower than the measured one to 30% wider, and more often wider."], "caution": "Some of these results are doubtful; see the notes after them.", "structure": {"cell": {"a": 5.992, "c": 13.728}, "sites": [["Mg", "9d", 0.5, 0, 0.5], ["V", "6c", 0, 0, 0.3759], ["O", "6c", 0, 0, 0.2445], ["O", "18h", 0.154, 0.846, 0.5824]], "relaxed_in": "r²SCAN", "starting_structure": "a calculated one from the Materials Project"}, "values": {"stable_charges": null, "transition_levels": null}, "ground_state": {"method": "r²SCAN", "program": "our DFT code", "energy_above_hull_meV_per_atom": 19, "magnetic_order": "none"}, "notes_on_the_results": {"notes": ["Charges from +1 to −1 were calculated, in a supercell of 78 atoms whose images lie 9.8 Å apart. There, at one mean-value k-point, away from Γ, VASP relaxed ten defect structures with PBEsol, and then, with r²SCAN, the best at each charge that the defect held. A relaxation stops, often at its first step in the second functional, once it is predicted to gain under 4 meV more in the first or 8 meV in the second, and that gain is counted. One that runs out of steps may have up to 50 meV left. The size correction (after Kumagai and Oba) uses a static permittivity of 8.4 to 9.3 by axis. Of two sites it is on the one that is lowest at a charge of +1, by 0.99 eV in PBEsol. Its other charges were started only there, and on another site its levels may differ.", "VASP then ran HSE06 on three of the defect's structures and on the perfect cell, with the atoms held. Those are the states that were stable in r²SCAN or might become so, and the hybrid hasn't tested any other charge. The valence-band top is the perfect cell's highest level, moved by r²SCAN's step from its k-point to the true top, and the gap of 5.0 eV is HSE06's by our DFT code.", "Its levels in HSE06 aren't settled, since not every run finished soundly.", "Counting from the valence-band top, the study from r²SCAN's energies, in the same gap, has (+1/0) at 2.87 eV.", "These further numbers aren't settled. By HSE06's own states, at +1 and 0, (+1/0) lies 2.46 eV above the valence-band top.", "The remaining notes are on the crystal's structure and ground state.", "The crystal lies 19 meV per atom above another structure of this formula, one from the Materials Project in space group Cmce."], "on_the_method": {"known_error": "Twenty donors' levels were 0.13 eV from measured ones on average, but the eight deeper than 0.1 eV were 0.3 off and the worst 1.2."}}, "run_times": {"this_property": ["Our DFT code, r²SCAN single point (13 atoms, 4×4×4 k-mesh): 5 s on 4 vCPUs (AMD EPYC).", "Our DFT code, HSE06 single point with band energies (13 atoms, 50 k-points, bands at 4 k-points): 32 s on 16 vCPUs (AMD EPYC).", "Our DFT code, r²SCAN single point with band energies (13 atoms, 5×5×5 k-mesh, bands at 4 k-points): 6 s on 4 vCPUs (AMD EPYC).", "Our DFT code, r²SCAN DFPT Γ-point phonons, permittivity and Born charges with their ground state (13 atoms, 4×4×4 k-mesh, further k-points of its own for the field's response): 18 s on 16 vCPUs (AMD EPYC).", "pydefect, finite-size charge corrections, 11 runs: 2 to 3 s each on 4 vCPUs, summing to 25 s.", "Its runs, timed or not, include those on the perfect crystal, and the semilocal search for the defect's structures."]}}